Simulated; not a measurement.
{"formula": "Ba2MgBiSb", "space_group": "Cmc2_1", "property": "infrared spectrum", "method": {"name": "r²SCAN+rVV10, from the harmonic vibrations at Γ and the Born charges, with the response to a field in r²SCAN", "program": "dft", "known_error": "In our tests of r²SCAN on 200 measured infrared and Raman lines of 41 crystals, half of the frequencies were within 1.6% and nine in ten within 7%, soft ones worst, but no intensity was compared with a measurement."}, "notes": ["By symmetry, the optical modes are 5A2, seen in Raman spectra alone; and 9A1 + 4B1 + 9B2, seen in both Raman and infrared spectra.", "Only a few kinds of bond are examined in naming a mode's motion, so it may also stretch others.", "The lines are at their harmonic, transverse frequencies. Stability away from Γ wasn't calculated. Intensities are areas, averaged over directions and for a mole of the formula as it's written. A relative one has the largest as 100, and is null where symmetry forbids the line. Brackets give the direction of the field that is absorbed. Only the main shares of the kinetic energy are given.", "The remaining notes are on the crystal's structure and ground state.", "The ground state's two gaps alone don't show whether spin–orbit coupling has inverted the bands.", "Without spin–orbit coupling, the gap in r²SCAN+rVV10 of a compound of Pb, Bi or Po can be far wider than the real one, as it is in PbTe and Bi₂Te₃.", "With spin–orbit coupling a gap in r²SCAN+rVV10 is usually too narrow, unless the bands are inverted, so it needn't be nearer the real one than the gap without."], "caution": "Some of these results are doubtful; see the notes after them.", "structure": {"cell": {"a": 4.957, "b": 18.597, "c": 8.423}, "sites": [["Ba", "4a", 0, 0.033, 0], ["Ba", "4a", 0, 0.2022, 0.3171], ["Mg", "4a", 0, 0.4085, 0.145], ["Bi", "4a", 0, 0.1693, 0.7258], ["Sb", "4a", 0, 0.44, 0.7946]], "relaxed_in": "r²SCAN+rVV10", "starting_structure": "a calculated one from the Open Quantum Materials Database"}, "values": {"infrared_active_lines": 22, "strongest_line_cm-1": 222, "its_intensity_km_per_mol": 198, "total_intensity_km_per_mol": 1009, "highest_polar_longitudinal_frequency_cm-1": 236, "lines": [{"frequency_cm-1": 48, "symmetry": "A2", "relative_intensity": null, "raman_active": true, "kinetic_energy": "Bi 53%, Ba 43%"}, {"frequency_cm-1": 48, "symmetry": "A1 (∥ c)", "relative_intensity": 0, "raman_active": true, "kinetic_energy": "Bi 44%, Ba 36%, Sb 19%"}, {"frequency_cm-1": 48, "symmetry": "B2 (∥ b)", "relative_intensity": 1, "raman_active": true, "kinetic_energy": "Bi 60%, Ba 35%"}, {"frequency_cm-1": 57, "symmetry": "A1 (∥ c)", "relative_intensity": 0, "raman_active": true, "kinetic_energy": "Ba 41%, Bi 35%, Sb 22%"}, {"frequency_cm-1": 59, "symmetry": "B1 (∥ a)", "relative_intensity": 0, "raman_active": true, "kinetic_energy": "Ba 71%, Sb 17%"}, {"frequency_cm-1": 65, "symmetry": "A1 (∥ c)", "relative_intensity": 4, "raman_active": true, "kinetic_energy": "Ba 89%"}, {"frequency_cm-1": 72, "symmetry": "A2", "relative_intensity": null, "raman_active": true, "kinetic_energy": "Ba 60%, Bi 31%"}, {"frequency_cm-1": 72, "symmetry": "B2 (∥ b)", "relative_intensity": 8, "raman_active": true, "kinetic_energy": "Bi 49%, Ba 46%"}, {"frequency_cm-1": 78, "symmetry": "B1 (∥ a)", "relative_intensity": 14, "raman_active": true, "kinetic_energy": "Bi 49%, Ba 44%"}, {"frequency_cm-1": 83, "symmetry": "A2", "relative_intensity": null, "raman_active": true, "kinetic_energy": "Ba 88%"}, {"frequency_cm-1": 87, "symmetry": "A1 (∥ c)", "relative_intensity": 13, "raman_active": true, "kinetic_energy": "Ba 50%, Bi 32%, Sb 17%"}, {"frequency_cm-1": 90, "symmetry": "B2 (∥ b)", "relative_intensity": 14, "raman_active": true, "kinetic_energy": "Ba 53%, Sb 35%"}, {"frequency_cm-1": 94, "symmetry": "B2 (∥ b)", "relative_intensity": 58, "raman_active": true, "kinetic_energy": "Ba 80%"}, {"frequency_cm-1": 97, "symmetry": "A1 (∥ c)", "relative_intensity": 13, "raman_active": true, "kinetic_energy": "Ba 44%, Bi 40%"}, {"frequency_cm-1": 99, "symmetry": "A2", "relative_intensity": null, "raman_active": true, "kinetic_energy": "Sb 91%"}, {"frequency_cm-1": 100, "symmetry": "A1 (∥ c)", "relative_intensity": 9, "raman_active": true, "kinetic_energy": "Sb 49%, Ba 43%"}, {"frequency_cm-1": 101, "symmetry": "B2 (∥ b)", "relative_intensity": 0, "raman_active": true, "kinetic_energy": "Sb 45%, Ba 31%"}, {"frequency_cm-1": 106, "symmetry": "A1 (∥ c)", "relative_intensity": 32, "raman_active": true, "kinetic_energy": "Ba 49%, Sb 45%"}, {"frequency_cm-1": 106, "symmetry": "B2 (∥ b)", "relative_intensity": 16, "raman_active": true, "kinetic_energy": "Ba 56%, Sb 30%"}, {"frequency_cm-1": 113, "symmetry": "B1 (∥ a)", "relative_intensity": 90, "raman_active": true, "kinetic_energy": "Sb 59%, Ba 41%"}, {"frequency_cm-1": 116, "symmetry": "B2 (∥ b)", "relative_intensity": 2, "raman_active": true, "kinetic_energy": "Sb 52%, Ba 41%"}, {"frequency_cm-1": 149, "symmetry": "A1 (∥ c)", "relative_intensity": 70, "raman_active": true, "kinetic_energy": "Mg 84%", "motion": "stretches Mg–Sb"}, {"frequency_cm-1": 174, "symmetry": "B2 (∥ b)", "relative_intensity": 7, "raman_active": true, "kinetic_energy": "Mg 83%", "motion": "stretches Mg–Sb"}, {"frequency_cm-1": 217, "symmetry": "B2 (∥ b)", "relative_intensity": 44, "raman_active": true, "kinetic_energy": "Mg 95%", "motion": "stretches Mg–Sb and Mg–Bi"}, {"frequency_cm-1": 222, "symmetry": "A1 (∥ c)", "relative_intensity": 13, "raman_active": true, "kinetic_energy": "Mg 94%", "motion": "stretches Mg–Sb and Mg–Bi"}, {"frequency_cm-1": 222, "symmetry": "B1 (∥ a)", "relative_intensity": 100, "raman_active": true, "kinetic_energy": "Mg 94%", "motion": "stretches Mg–Bi"}, {"frequency_cm-1": 224, "symmetry": "A2", "relative_intensity": null, "raman_active": true, "kinetic_energy": "Mg 95%", "motion": "stretches Mg–Bi"}]}, "ground_state": {"method": "r²SCAN+rVV10", "program": "dft", "energy_above_hull_meV_per_atom": 5, "magnetic_order": "none"}, "notes_on_the_results": {"notes": ["The second strongest line, at 113 cm⁻¹, is 90% as strong as the strongest, so a small error could make them change places.", "The Born charges, as means over directions and each element's atoms, are 2.32 for Ba, 1.72 for Mg, −3.02 for Bi and −3.34 for Sb. A line's dipole needn't follow from the mean Born charges, since their principal values run from 1.51 to 3.39 for Ba.", "Spin–orbit coupling may invert the bands, and these values, which leave it out, could then be far off."]}, "run_times": {"this_property": ["r²SCAN+rVV10 finite-difference Γ-point phonons with their ground state (10 atoms, 60 k-points): 86 s on 16 vCPUs (AMD EPYC).", "r²SCAN DFPT permittivity and Born charges with their ground state (10 atoms, 60 k-points, 225-point k-mesh for the density and further k-points of its own for the field's response): 76 s on 16 vCPUs (AMD EPYC).", "Together these used 43 vCPU-minutes."]}}